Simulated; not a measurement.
{"formula": "AuI", "space_group": "P4_2/ncm", "property": "relaxed structure and ground state", "method": {"name": "PBEsol", "program": "VASP 6.6.1", "in_general": "The crystal is relaxed with density functional theory in VASP, a plane-wave PAW code, using PBEsol, a GGA functional, with spin. DFT starts from a learned potential's guess (PET-MAD or PET-OMat) where that lies near the starting structure, and from the starting structure too where the guess goes far. A few collinear magnetic orders are tried wherever a moment survives, and the relaxation keeps the starting symmetry unless such an order lowers it. All this is at 0 K, for perfectly ordered crystals, without zero-point energy, spin–orbit coupling, a Hubbard U or long-range dispersion forces. VASP gives the energies, forces and stresses, and our own optimiser moves the atoms and the cell, with the stress corrected for the finite cutoff.", "caveats": ["Spin–orbit coupling, which is left out, may narrow this gap. In our tests on 207 iodides, pooled over methods from PBE and r²SCAN to hybrids and G₀W₀, it took 0.2 eV off the gap in the median, and up to 0.5."]}, "values": {"volume_Å3_per_atom": 31.42, "density_g_per_cm3": 8.56, "formation_energy_eV_per_atom": 0.011, "band_gap_eV": 1.23, "least_direct_gap_eV": 1.58, "magnetic_order": "none"}, "structure": {"origin_choice": 2, "cell": {"a": 4.214, "c": 14.156}, "sites": [["Au", "4c", 0, 0, 0.5], ["I", "4e", 0.25, 0.25, 0.1522]], "relaxed_in": "PBEsol", "starting_structure": "a measured one from the Crystallography Open Database", "before_relaxation": {"space_group": "P4_2/ncm", "origin_choice": 2, "cell": {"a": 4.35, "c": 13.73}, "sites": [["Au", "4c", 0, 0, 0.5], ["I", "4e", 0.25, 0.25, 0.153]]}}, "measured": ["Measured at an unlisted temperature: a = 4.350 Å and c = 13.730 Å (Wyckoff, Crystal Structures, volume 1, 1963; COD 9008986). The relaxed volume is 3.2% smaller. In the measured cell, the relaxed fractional coordinates put every atom within 0.02 Å of its measured place."], "notes_on_the_results": {"notes": ["Relaxed AuI: space group P4_2/ncm, 8 atoms in the primitive cell, 31.42 Å³ per atom, 8.56 g/cm³", "Neighbours: Au has 2 I at 2.62 Å (180° apart) and 4 Au at 2.98 Å. I has 2 Au at 2.62 Å (69° apart).", "The strongest bonds, judged by their lengths, form layers, and the shortest contact between those is I–I at 4.07 Å.", "Formation energy: 0.011 eV per atom, from fcc Au (space group Fm-3m) and solid I₂ (space group Cmce).", "Magnetism: no moments survive from a start with parallel spins.", "Band gap (PBEsol): 1.23 eV, indirect, from Γ to a point near k = (0.45, 0, 0). The least direct gap is 1.58 eV, at Γ. Spin–orbit coupling, which is left out, may narrow this gap. In our tests on 207 iodides, pooled over methods from PBE and r²SCAN to hybrids and G₀W₀, it took 0.2 eV off the gap in the median, and up to 0.5. Here k is in the reciprocal axes of the conventional cell."]}, "run_times": {"this_calculation": ["VASP, PBEsol single point (8 atoms, 18 k-points, spin-polarised, light settings): 42 s on 16 vCPUs (AMD EPYC).", "The learned potential PET-OMat, finite-difference Hessian to precondition DFT's relaxation, 2 runs (8 atoms): 9 to 11 s each on 4 vCPUs.", "VASP, PBEsol relaxation, 2 runs (8 atoms): 98 s (18 k-points, 5 steps) and 2.1 min (100 k-points, 3 steps) on 16 vCPUs (AMD EPYC).", "VASP, PBEsol single point with band energies (8 atoms, 32 k-points, bands at 79 k-points): 2.6 min on 16 vCPUs (AMD EPYC).", "Together these used 1.9 vCPU-hours."]}}